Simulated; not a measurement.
{"formula": "CaSnO3", "space_group": "Pnma", "property": "relaxed structure and ground state", "method": {"name": "optB86b-vdW", "program": "VASP 6.6.1", "in_general": "The crystal is relaxed with density functional theory in VASP, a plane-wave PAW code, using optB86b-vdW, a nonlocal van der Waals functional, with spin. DFT starts from a learned potential's guess (PET-MAD or PET-OMat) where that lies near the starting structure, and from the starting structure too where the guess goes far. A few collinear magnetic orders are tried wherever a moment survives, and the relaxation keeps the starting symmetry unless such an order lowers it. All this is at 0 K, for perfectly ordered crystals, without zero-point energy, spin–orbit coupling or a Hubbard U. VASP gives the energies, forces and stresses, and our own optimiser moves the atoms and the cell, with the stress corrected for the finite cutoff."}, "values": {"volume_Å3_per_atom": 12.5, "density_g_per_cm3": 5.49, "formation_energy_eV_per_atom": -2.452, "band_gap_eV": 2.54, "least_direct_gap_eV": 2.66, "magnetic_order": "none"}, "structure": {"cell": {"a": 5.714, "b": 7.92, "c": 5.526}, "sites": [["Ca", "4c", 0.0558, 0.25, 0.4848], ["Sn", "4a", 0, 0, 0], ["O", "4c", 0.4572, 0.25, 0.6091], ["O", "8d", 0.1997, 0.557, 0.6956]], "relaxed_in": "optB86b-vdW", "starting_structure": "a measured one from the Crystallography Open Database", "before_relaxation": {"space_group": "Pnma", "cell": {"a": 5.681, "b": 7.906, "c": 5.532}, "sites": [["Ca", "4c", 0.0509, 0.25, 0.4869], ["Sn", "4a", 0, 0, 0], ["O", "4c", 0.4615, 0.25, 0.5994], ["O", "8d", 0.2019, 0.5514, 0.6992]]}}, "measured": ["Measured at an unlisted temperature: a = 5.681 Å, b = 7.906 Å and c = 5.532 Å (Vegas et al., Acta Crystallographica B, 1986; COD 9015404). The relaxed volume is 0.7% larger. In the measured cell, the relaxed fractional coordinates put every atom within 0.06 Å of its measured place."], "notes_on_the_results": {"notes": ["Relaxed CaSnO₃: space group Pnma, 20 atoms in the primitive cell, 12.50 Å³ per atom, 5.49 g/cm³", "Neighbours: Ca has 8 O at 2.31 to 2.82 Å [1 more O at 3.33 Å]. Sn has 6 O at 2.08 Å [SnO₆ octahedron]. O1 has 2 Sn at 2.08 Å (144° apart) and 2 Ca at 2.31 and 2.39 Å. O2 has 2 Sn at 2.08 Å (146° apart) and 3 Ca (1 at 2.34, 1 at 2.62 and 1 at 2.82 Å). The shortest Ca–Sn distance is 3.22 Å, Ca–Ca 3.86 Å and Sn–Sn 3.96 Å.", "Formation energy: −2.452 eV per atom, from fcc Ca (space group Fm-3m), white Sn (space group I4_1/amd; optB86b-vdW puts this form 23 meV per atom lower than grey Sn) and O₂ molecules.", "Magnetism: no moments survive from a start with parallel spins.", "Band gap (optB86b-vdW): 2.54 eV, indirect, from the zone-boundary point k = (0.5, 0, 0.5) to Γ. The least direct gap is 2.66 eV, at Γ. Here k is in the reciprocal axes of the conventional cell."]}, "run_times": {"this_calculation": ["VASP, optB86b-vdW single point, 2 runs (20 atoms): 1.7 min (90 k-points) and 1.7 min (24 k-points, spin-polarised, light settings) on 32 vCPUs (AMD EPYC).", "The learned potential PET-OMat, finite-difference Hessian to precondition DFT's relaxation (20 atoms): 10 s on 4 vCPUs (Intel Xeon).", "VASP, optB86b-vdW relaxation (20 atoms, 24 k-points, 3 steps): 2.4 min on 32 vCPUs (AMD EPYC).", "VASP, optB86b-vdW single point with band energies (20 atoms, 36 k-points, bands at 79 k-points): 3.1 min on 32 vCPUs (AMD EPYC).", "Together these used 4.7 vCPU-hours."]}}